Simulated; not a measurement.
{"formula": "K3Mg2CdF9", "space_group": "P-3m1", "property": "relaxed structure and formation energy", "method": {"name": "r²SCAN", "program": "dft", "known_error": "On oxides and halides in our tests, it missed measured formation enthalpies by 0.07 eV per atom and volumes by 1% on average. Its competing phases and elements may have used any of our builds. Put on one zero, their energies agreed within 0.13 meV per atom in nine of ten, but about one magnetic run in fifty ended in another state."}, "notes": ["A learned potential took the relaxation's first steps, and DFT finished it. No distortion of lower symmetry was looked for, except any that an order of spins or orbitals brings, so the crystal may be unstable against one.", "The hull is built from a list of measured and predicted phases of these elements, in the same method. Most of those were relaxed by a learned potential and then loosely by DFT, which in a few left the potential's cell as it was.", "A label such as K1 counts that element's sites, in the structure's order.", "The formation energy is relative to bcc K, hcp Mg, hcp Cd and F₂ molecules.", "Our list of phases has no other structure of this formula, so none was compared.", "The gap of a halide in r²SCAN is typically 25 to 35% too narrow, by our tests."], "structure": {"cell": {"a": 5.796, "c": 7.154}, "sites": [["K", "1a", 0, 0, 0], ["K", "2d", "1/3", "2/3", 0.3319], ["Mg", "2d", "1/3", "2/3", 0.8468], ["Cd", "1b", 0, 0, 0.5], ["F", "3e", 0.5, 0, 0], ["F", "6i", 0.1754, 0.8246, 0.683]], "relaxed_in": "r²SCAN", "before_relaxation": {"source": "a calculated one from the Alexandria database", "space_group": "P-3m1", "cell": {"a": 5.891, "c": 7.276}, "sites": [["K", "1a", 0, 0, 0], ["K", "2d", "1/3", "2/3", 0.3314], ["Mg", "2d", "1/3", "2/3", 0.848], ["Cd", "1b", 0, 0, 0.5], ["F", "3e", 0.5, 0, 0], ["F", "6i", 0.1755, 0.8245, 0.6816]]}}, "values": {"formation_energy_eV_per_atom": -3.277, "energy_above_hull_meV_per_atom": 10, "cohesive_energy_eV_per_atom": 4.27, "band_gap_eV": 6.32, "gap_is_direct": false, "least_direct_gap_eV": 6.38, "density_g_per_cm3": 3.58, "volume_Å3_per_atom": 13.88, "magnetic_order": "none", "dimensions_of_bonding": 3, "is_polar": false, "nearest_neighbours_Å": {"Mg–F": 1.97, "Cd–F": 2.19, "K–F": 2.87}, "neighbours": {"K1": "12 F (6 at 2.87 and 6 at 2.90 Å) [KF₁₂ cuboctahedron]", "K2": "12 F (6 at 2.90, 3 at 2.91 and 3 at 2.97 Å) [KF₁₂ cuboctahedron]", "Mg": "6 F (3 at 1.97 and 3 at 2.00 Å) [MgF₆ octahedron]", "Cd": "6 F at 2.19 Å [CdF₆ octahedron]", "F1": "2 Mg at 2.00 Å (180° apart) and 4 K (2 at 2.90 and 2 at 2.91 Å)", "F2": "1 Mg at 1.97 Å, 1 Cd at 2.19 Å and 4 K (1 at 2.87, 2 at 2.90 and 1 at 2.97 Å)"}, "shortest_distances_of_other_pairs_Å": {"K–Mg": 3.47, "K–Cd": 3.56}, "lowest_mixture_of_other_formulas": [{"formula": "KMgF3", "space_group": "Pm-3m", "share_of_atoms": 0.667, "formation_energy_eV_per_atom": -3.577, "structure_is_from": "the Materials Project"}, {"formula": "KCdF3", "space_group": "Pnma", "share_of_atoms": 0.333, "formation_energy_eV_per_atom": -2.707, "structure_is_from": "the Materials Project"}], "energy_above_that_mixture_meV_per_atom": 10}, "notes_on_the_results": {"notes": ["Through its 6 F, Mg shares corners with 3 Mg (Mg–F–Mg 180°) and 3 Cd. Through its 6 F, Cd shares corners with 6 Mg. That count leaves out K.", "No moments survive from a start with parallel spins.", "The band gap is indirect, from A to Γ. The least direct gap lies at Γ."]}, "run_times": {"relaxation_and_ground_state": ["The learned potential PET-MAD, first guess at the structure, which DFT may not use (15 atoms): 12 s on 4 vCPUs (AMD EPYC).", "r²SCAN single point, 2 runs (15 atoms): 11 s (4×4×4 k-mesh, spin-polarised) and 17 s (243 k-points) on 4 vCPUs (Intel Xeon).", "r²SCAN relaxation (15 atoms, 4×4×4 k-mesh, 4 steps): 15 s on 4 vCPUs (Intel Xeon).", "r²SCAN single point with band energies, 2 runs (15 atoms, 4×4×4 k-mesh): 9 s (bands at 6 k-points) and 16 s (bands at 39 k-points) on 4 vCPUs (Intel Xeon).", "Together these used 5.3 vCPU-minutes."]}}